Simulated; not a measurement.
{"formula": "NbPdGa2", "space_group": "P4/mmm", "property": "Bader charges", "method": {"name": "r²SCAN, with Bader's analysis of the density", "program": "our DFT code", "known_error": "In our tests on over 100 crystals, our DFT code's and VASP's mean charges of an element differed by 0.01 e in the median, and by about 0.3 e at most, in perchlorates, where our DFT code's match a calculation with all the electrons."}, "notes": ["A Bader charge is not an oxidation state: in a salt it's usually smaller, and in an alloy it also counts how the atoms share the space.", "Our own script averages the atoms' charges, and gives any maximum of the density on a bond between two like atoms of a non-metal or metalloid to those atoms.", "Electrons between the atoms, as in an electride, count as an atom's unless the density has a maximum there."], "values": {"mean_charges_e": {"Nb": 0.6, "Pd": -0.59, "Ga": -0.01}, "mean_basin_volumes_Å3": {"Nb": 16.3, "Pd": 16.6, "Ga": 14.3}}, "structure": {"cell": {"a": 2.927, "c": 7.181}, "sites": [["Nb", "1a", 0, 0, 0], ["Pd", "1b", 0, 0, 0.5], ["Ga", "2h", 0.5, 0.5, 0.2709]], "relaxed_in": "r²SCAN", "starting_structure": "a calculated one from the Alexandria database"}, "ground_state": {"method": "r²SCAN", "program": "our DFT code", "energy_above_hull_meV_per_atom": 90, "magnetic_order": "none"}, "run_times": {"this_property": ["Our DFT code, r²SCAN single point with Bader charges (4 atoms, 3,468 k-points): 17 s on 4 vCPUs (Intel Xeon)."]}}